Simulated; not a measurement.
{"formula": "WS2", "space_group": "P6_3/mmc", "property": "self-trapping of a carrier as a small polaron", "of": {"carrier": "hole"}, "method": {"name": "r²SCAN+rVV10 supercell at one k-point, searched from several distortions in PBEsol, with the carrier's self-interaction avoided by taking its energy from an orbital of the distorted, neutral cell and its forces from a run with a twentieth of it", "program": "VASP 6.6.1, with our DFT code for the permittivities", "known_error": "In 34 cases in oxides and halides, of which only three were free holes, it agreed with measurement on whether a carrier traps itself."}, "notes": ["A starting distortion around a single atom was calculated for W and S.", "The values leave out spin–orbit coupling.", "The remaining notes are on the crystal's structure and ground state.", "The gap in r²SCAN+rVV10 is typically 20 to 30% too narrow, by our tests."], "structure": {"cell": {"a": 3.17, "c": 12.492}, "sites": [["W", "2c", "1/3", "2/3", 0.25], ["S", "4f", "1/3", "2/3", 0.6249]], "relaxed_in": "r²SCAN+rVV10", "starting_structure": "a measured one from the Crystallography Open Database"}, "values": {"trapping_energy_eV": 0.0}, "ground_state": {"method": "r²SCAN+rVV10", "program": "our DFT code", "energy_above_hull_meV_per_atom": 0, "magnetic_order": "none"}, "notes_on_the_results": {"notes": ["The supercell has 54 atoms, and its images lie 9.5 Å apart. In that cell, at one mean-value k-point, away from Γ, VASP relaxed five starting distortions with PBEsol, in which none bound the hole, and then the likeliest of them with r²SCAN+rVV10. In r²SCAN+rVV10, at that k-point, the undistorted cell's highest filled orbital is 75% on W and 25% on S, counting only what lies within spheres about the atoms.", "No self-trapped hole was found. From the likeliest starting structure it spread too far to count as localised in both functionals, even when the forces that it exerts on the atoms were artificially increased. So the trapping energy is given as 0. A large polaron, wider than the cell, isn't ruled out."]}, "run_times": {"this_property": ["Our DFT code, r²SCAN single point, 2 runs (6 atoms): 5 s (98 k-points) and 5 s (432 k-points) on 4 vCPUs (AMD EPYC).", "Our DFT code, r²SCAN single point with band energies, 3 runs (6 atoms, 98 k-points): from 4 s (bands at 7 k-points) to 5 s (bands at 21 k-points) on 4 vCPUs (AMD EPYC), summing to 14 s.", "Our DFT code, r²SCAN DFPT Γ-point phonons, permittivity and Born charges with their ground state (6 atoms, 243 k-points, 243-point k-mesh for the density and further k-points of its own for the field's response): 18 s on 16 vCPUs (AMD EPYC)."]}}